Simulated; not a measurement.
{"step": "Al(N(CH3)2)3Cl* → Al(N(CH3)2)2Cl* + N(CH3)2*", "face": "NiAl(100)", "about": "Part of a network of reactions for the thermal atomic layer deposition of NiAl on itself. The slab was cut from the crystal at rev-vdW-DF2's lattice (a = 2.881 Å), and is 8.6 Å thick, with its lowest 57% of atoms held and Al outermost. In rev-vdW-DF2 its surface energy is 26% above that of the lowest face that was tried, (110), at chemical potentials midway between those of the film's equilibria with its two neighbouring solids. In rev-vdW-DF2's tests of this slab with Cl, CO and an adatom, a finer k-mesh than the energies' moved an energy of adsorption by up to 0.02 eV (1.4%), a wider cell (where the site was the same) by 0.007 eV (0.4%), and more held layers by 0.03 eV (1.9%), where the percentages are of those energies' mean size.", "method": "Plane-wave PAW DFT in our DFT code. rev-vdW-DF2 made the structures and vibrations, from starts that learned potentials proposed, and r²SCAN+rVV10, optB88-vdW and RPBE are single points on those structures. optB88-vdW is close kin to rev-vdW-DF2, so their agreement shows little, and RPBE has no dispersion, so it binds large fragments too weakly. A star marks what is adsorbed. Each fragment is alone in its cell on a clean face, where a film that grows is crowded and rough. Energies are electronic, with no zero-point energy unless they say so. The slab is Al72Ni54, with its lowest 72 atoms held, in a cell of 1.49 nm² by 27.5 Å, with a dipole correction. Its k-mesh is 2×2 shifted for structures and 3×3 shifted for energies, which are extrapolated from a Gaussian smearing of 0.2 eV. Each energy had a search for lower electronic states. rev-vdW-DF2's also tested for a magnet, and the other methods have spin only where it found one. Wavenumbers are with the slab held still, so by the reduced mass the stretch of a bond to one of its atoms is too low, by up to about half where that atom is much the lighter. Reactants and products are each at their lowest found, and apart, from runs that aren't among those timed here. Atoms count as bonded within 1.22 times the sum of their covalent radii plus 0.1 Å, and hollows of different stacking aren't told apart.", "search": "The learned potential PET-MAD began 18 scans and 40 guesses with the bonds half made, and refined the lowest, which it also tried at 24 other places. Another learned potential climbed from 32 copies of the lowest tops. DFT tried 1 of the lowest paths, and a lower one may exist. Moves between sites and conformers are taken to be faster than the step. One calculator jumped between all these structures, which is the likely cause of any warning on its trajectory's energy.", "known_errors": ["Against 15 barriers of small molecules on Ru, Rh, Ir and NiAl, derived from measurements (three are those of functionals that match molecular beams, one of them RPBE), the mean absolute error was 0.41 eV (46% of the mean size) in rev-vdW-DF2, 0.50 (55%) in r²SCAN+rVV10, 0.35 (39%) in optB88-vdW and 0.16 (18%) in RPBE. On average rev-vdW-DF2 put the 7 from the gas 0.56 eV (77%) too low, the 5 splittings on the surface 0.29 eV (31%) too low and the 3 recombinations 0.28 eV (22%) too high. In rev-vdW-DF2, 29 differences between them of over 0.2 eV (0.87 on average) were 58% off, and 86% had the right sign. So rev-vdW-DF2 missed our pass mark (0.2 eV and 25%, with differences under 50% off and 85% right in sign). RPBE met it. Trends between faces are barely tested. No measured case had a halogen, a precursor or a large ligand, or was on Mo or a silicide.", "In all 26 whole reactions that were checked against tabulated enthalpies (of metal halides, carbonyls and RuO₄), all four methods put the way from the gaseous precursor to the film too far uphill, by a mean 1.6 to 1.9 eV a molecule (47% to 57% of the mean size). Their spread doesn't show this error, and how it's shared among the steps is unknown.", "A random 162 steps were searched again on PET-MAD alone, about three times as hard and from another seed. In rev-vdW-DF2 its top was over 0.1 eV lower (about 14% of a typical barrier) in 24, and that much higher in 11. Only 10 of the lower ones were converged saddles that lead to the products, and those were at most 0.5 eV lower.", "As a test of the program alone, VASP made r²SCAN+rVV10 single points on the same structures for 1099 steps of smaller fragments without spin. Its barriers differed from our DFT code's by a mean 0.004 eV (0.6% of their mean size), and by at most 0.03."], "outcome": "The top is a saddle that was converged on DFT's forces, with a negative curvature along its mode. DFT relaxations from its two sides gave the structures before and after it. Those could stop at 0.05 eV/Å, so either may be a shelf and no true minimum.", "top_above_the_reactants_eV": {"rev-vdW-DF2": 0.69, "r²SCAN+rVV10": 0.74, "optB88-vdW": 0.73, "RPBE": 0.7, "range": "0.05 eV, 7% of their mean size (0.05 eV without RPBE)"}, "reaction_energy_eV": {"rev-vdW-DF2": -0.75, "r²SCAN+rVV10": -0.72, "optB88-vdW": -0.72, "RPBE": -0.97, "range": "0.25 eV, 32% of their mean size (0.03 eV without RPBE)", "signs": "agree"}, "rates": {"about": "By transition-state theory, at kT/h over the highest in free energy of the top and the two sides, with no tunnelling, diffusion or count of equivalent paths. Where two fragments meet, a constant is per site, and is to be multiplied by both coverages. The adsorbate's atoms vibrate harmonically on a rigid slab, with imaginary modes and those under 50 cm⁻¹ raised to that, which understates the entropy of what is loosely bound.", "°C": [200, 300, 400], "forward": {"rev-vdW-DF2_zero_point_change_to_the_top_eV": -0.07, "rev-vdW-DF2_prefactor_over_the_top_at_300_°C_per_s": "8.4e+12", "log10_rate_constant_per_s": {"rev-vdW-DF2": [6.3, 7.5, 8.3], "r²SCAN+rVV10": [5.7, 7.0, 7.9], "optB88-vdW": [5.8, 7.1, 8.0], "RPBE": [6.1, 7.4, 8.2], "range": [0.6, 0.5, 0.4], "range_without_RPBE": [0.6, 0.5, 0.4]}}, "backward": {"rev-vdW-DF2_zero_point_change_to_the_top_eV": 0.0, "rev-vdW-DF2_prefactor_over_the_top_at_300_°C_per_s": "1.8e+12", "log10_rate_constant_per_s": {"rev-vdW-DF2": [-2.9, -0.3, 1.6], "r²SCAN+rVV10": [-3.3, -0.6, 1.3], "optB88-vdW": [-3.1, -0.5, 1.4], "RPBE": [-5.5, -2.4, -0.2], "range": [2.6, 2.1, 1.8], "range_without_RPBE": [0.4, 0.3, 0.3]}}}, "in_rev-vdW-DF2": {"apart": {"Al(N(CH3)2)3Cl*": "Al to 1 Al; N to 1 Al (×3)", "Al(N(CH3)2)2Cl*": "Al to 3 Al; N to 1 Al (×2)", "N(CH3)2*": "N to 2 Al"}, "along_the_path": {"before": {"eV_against_the_top_on_the_structures_mesh": -0.71, "parting_Al1–N6_Å": 1.98, "bonded": "Al to 1 Al; N to 1 Al (×3)"}, "top": {"eV_against_the_top_on_the_structures_mesh": 0.0, "parting_Al1–N6_Å": 3.02, "bonded": "Al to 3 Al; N to 1 Al (×3)"}, "after": {"eV_against_the_top_on_the_structures_mesh": -0.73, "parting_Al1–N6_Å": 3.81, "bonded": "Al to 3 Al; N to 2 Al; N to 1 Al (×2)"}}, "at_the_top": {"bonds_to_the_slab_Å": {"Al1–Al(s)": [2.89, 2.9, 3.06], "N6–Al(s)": [1.92], "N15–Al(s)": [2.02], "N24–Al(s)": [1.99]}, "own_bonds_Å": {"C2–N6": 1.46, "N6–C7": 1.46, "Al1–N15": 2.0, "C11–N15": 1.49, "N15–C16": 1.49, "Al1–N24": 2.02, "C20–N24": 1.49, "N24–C25": 1.49, "Al1–Cl29": 2.18}, "bader_charge_e": -1.84, "bader_charges_e": {"Al1": 1.69, "C2": 0.3, "N6": -1.38, "C7": 0.33, "C11": 0.29, "N15": -1.5, "C16": 0.26, "C20": 0.28, "N24": -1.51, "C25": 0.28, "Cl29": -0.81}, "work_function_eV": {"clean": 4.24, "with_it": 3.93}, "largest_move_of_a_slab_atom_Å": 0.32, "wavenumbers_cm-1": "126i 68 72 82 97 115 144 148 164 173 187 201 213 215 223 237 252 257 267 272 281 287 315 329 338 362 395 440 468 492 500 513 538 874 889 915 995 1000 1026 1063 1064 1072 1075 1087 1098 1111 1124 1136 1180 1191 1198 1370 1376 1376 1391 1394 1402 1407 1408 1409 1415 1420 1423 1427 1432 1440 1443 1453 1468 2804 2817 2826 2873 2885 2901 2910 2913 2921 2940 2959 2961 2964 2966 2982 2988 3048 3129", "structure_Å": "Al1 0.00 0.00 2.32; C2 2.81 1.78 2.71; H3 1.95 2.34 2.31; H4 3.72 2.42 2.60; H5 2.64 1.63 3.79; N6 2.97 0.49 2.03; C7 4.00 -0.24 2.75; H8 4.23 -1.22 2.27; H9 3.70 -0.44 3.79; H10 4.96 0.32 2.77; C11 -2.99 -0.62 2.85; H12 -3.98 -0.13 2.79; H13 -2.72 -0.75 3.91; H14 -3.10 -1.61 2.38; N15 -1.98 0.22 2.15; C16 -2.23 1.58 2.69; H17 -1.47 2.30 2.34; H18 -2.19 1.56 3.79; H19 -3.22 1.95 2.38; C20 -0.74 -2.81 2.87; H21 -0.41 -3.87 2.88; H22 -0.87 -2.47 3.91; H23 -1.70 -2.77 2.35; N24 0.28 -1.99 2.17; C25 1.57 -2.39 2.79; H26 1.57 -2.13 3.87; H27 2.41 -1.91 2.30; H28 1.70 -3.49 2.70; Cl29 0.31 0.34 4.44; Al(s) 0.26 1.89 0.15; Al(s) -1.92 0.01 0.14; Al(s) 0.27 -2.17 0.18; Al(s) 2.42 0.07 0.24"}}, "notes": ["Whatever has over nine atoms other than H is in a wider cell than the rest. Each energy is taken against its own cell's clean slab."], "run_times": ["a search for a fragment's poses with the learned potential PET-MAD (155 atoms): 1,170 s on 16 vCPUs (AMD EPYC).", "a search for a step's saddles with the learned potential PET-MAD (155 atoms): 1,899 s on 16 vCPUs (Intel Xeon).", "rev-vdW-DF2 search for a saddle and its ends in our DFT code, with the learned potential PET-MAD choosing the steps (155 atoms): 1,452 s on 16 vCPUs (Intel Xeon).", "rev-vdW-DF2 relaxation of a slab in our DFT code (126 atoms): 69 s on 16 vCPUs (Intel Xeon).", "rev-vdW-DF2 single point on a slab in our DFT code, with a search for lower electronic states, 2 runs (126 atoms): 41 to 721 s each on 16 vCPUs (AMD EPYC).", "r²SCAN+rVV10 single point on a slab in our DFT code, with a search for lower electronic states, 2 runs (126 to 155 atoms): 279 to 311 s each on 16 vCPUs (AMD EPYC, Intel Xeon).", "optB88-vdW single point on a slab in our DFT code, with a search for lower electronic states, 2 runs (126 to 155 atoms): 96 to 259 s each on 16 vCPUs (AMD EPYC, Intel Xeon).", "RPBE single point on a slab in our DFT code, with a search for lower electronic states, 2 runs (126 to 155 atoms): 60 to 196 s each on 16 vCPUs (AMD EPYC, Intel Xeon).", "searches for saddles and their ends with a learned potential, and not DFT (155 atoms): 13 s on one shared H100.", "a run of our DFT code that needed more memory (155 atoms): 770 s on 16 vCPUs (AMD EPYC).", "rev-vdW-DF2 single point on a slab in our DFT code, with a search for lower electronic states (155 atoms): 753 s on 32 vCPUs (Intel Xeon).", "rev-vdW-DF2 force constants of an adsorbate by finite differences in our DFT code, 5 runs (155 atoms): 1,153 to 3,112 s each on 16 vCPUs (Intel Xeon)."]}